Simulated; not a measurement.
{"material": "amorphous Mg₁O₀.₆₁N₀.₂₆ on GaN", "family": "amorphous insulators on GaN and silicon carbide", "design": {"channel": "GaN", "host": "Mg", "guest": null, "share": 0.1, "nitrogen": 0.3}, "what": "one periodic stack of amorphous Mg₁O₀.₆₁N₀.₂₆ and GaN(0001), with two interfaces", "formula": "Ga120Mg78H18N142O54", "method": "Quenched from the melt with the learned potential PET-MAD, and partly relaxed in r²SCAN with the channel's inner planes held. The barriers use this stack's line-up, HSE06 edges for the channel, and dielectric-dependent PBE0 edges for the vibrating glass. The channel is two mirrored halves, whose backs are capped with hydrogen and face each other across a gap.", "check_against_measurements": {"summary": "Barriers for holes were compared with 18 photoemission values from three groups, mostly of simple oxides on GaN. A change of insulator within one group's values was 0.63 eV off, against 1.03 eV for predicting no change, but among the metal oxides alone it was hardly better than predicting no change. Barriers for electrons failed the same check (1.6 eV off, no better than no change), and oxynitrides, the interface's own dipole and the other properties are unchecked.", "properties": {"barrier for holes": {"bar": "missed, with an error in a change of 0.63 eV, where 0.5 was allowed and predicting no change gives 1.03", "least_change_taken_as_resolved": "0.65 eV"}}, "failed": {"barrier for electrons": "an error in a change of 1.63 eV, against a bar of 0.50 and 1.60 for predicting no change"}}, "known_limit": "Against 12 measured cases on GaN and SiC, ten of this method's conduction edges were within about 0.8 eV, as often high as low. MgO's was about 3 eV too low, and that of an oxide of Al and Ti 1.5 eV too high. So a change in the barrier for electrons between insulators was no better than predicting none.", "caveats": ["By our own rule, a cell is partly crystallised if its cations' strongest Bragg peak is over half a perfect crystal's. Glassy ones have 0.15 to 0.4 of it, and some lie between.", "The hybrid's gaps of these glasses can miss those of real films by about 2 eV either way. Silica's is 9.9 eV against a measured 8.9 (Afanas'ev and Stesmans, 2000), and MgO's barriers on GaN are 2.3 eV for holes and 0.1 for electrons, against a measured 1.2 and 2.8 (Supardan and colleagues, 2019)."], "why_null": "On GaN, this method put the conduction edge about 3 eV too low for MgO, and 1.5 eV too high for an oxide of Al and Ti, so it gives no barrier for electrons for insulators like those.", "against_photoemission": "This very pair wasn't compared. In the check's MgO on GaN, the insulator's conduction edge over the channel's valence edge is 2.91 eV below one group's measured value, and the barrier for holes is 1.12 eV above one group's measured value. Nitrogen moves the valence edge, and this design may miss by another amount.", "quench_ps": 14.1, "partly_crystallised": false, "strongest_bragg_peak_of_the_cations": 0.262, "barriers_ev": {"electrons": null, "holes": 0.294}, "r2scan_gap_at_one_k_point_ev": 1.471, "largest_force_left_ev_angstrom": 0.05, "structure_from_learned_potential": {"lattice_angstrom": [[9.567, 5.524, 0.0], [-9.567, 5.524, 0.0], [0.0, 0.0, 48.833]], "sites_fractional": [["Ga", 0.0036, 0.5072, 0.5724], ["Ga", 0.1723, 0.8405, 0.5737], ["Ga", 0.9984, 0.0051, 0.575], ["Ga", 0.1655, 0.3358, 0.5744], ["Ga", 0.332, 0.6678, 0.573], ["Ga", 0.3307, 0.172, 0.5719], ["Ga", 0.5019, 0.5063, 0.5795], ["Ga", 0.6703, 0.843, 0.5784], ["Ga", 0.5021, 0.0074, 0.5713], ["Ga", 0.6667, 0.3396, 0.5728], ["Ga", 0.836, 0.6723, 0.5751], ["Ga", 0.8334, 0.1759, 0.577], ["N", 0.1691, 0.6738, 0.5602], ["N", 0.3338, 0.0061, 0.5599], ["N", 0.1625, 0.1695, 0.5608], ["N", 0.3354, 0.5012, 0.5622], ["N", 0.5018, 0.8365, 0.5617], ["N", 0.4995, 0.3413, 0.5615], ["N", 0.6679, 0.6726, 0.5635], ["N", 0.8331, 0.0068, 0.5623], ["N", 0.6695, 0.1742, 0.5604], ["N", 0.8353, 0.5069, 0.5611], ["N", 0.0023, 0.8388, 0.5622], ["N", 0.0014, 0.3384, 0.5611], ["Ga", 0.1673, 0.6676, 0.5207], ["Ga", 0.3332, 0.0005, 0.5205], ["Ga", 0.1653, 0.1667, 0.521], ["Ga", 0.3344, 0.4995, 0.522], ["Ga", 0.5013, 0.8333, 0.5216], ["Ga", 0.5002, 0.3355, 0.5216], ["Ga", 0.666, 0.6673, 0.5229], ["Ga", 0.8325, 0.0005, 0.5223], ["Ga", 0.6683, 0.168, 0.521], ["Ga", 0.8336, 0.5013, 0.5211], ["Ga", 0.9999, 0.834, 0.5217], ["Ga", 0.9997, 0.3329, 0.5215], ["N", 0.0, 0.5, 0.5083], ["N", 0.1667, 0.8333, 0.5083], ["N", 0.0, 0.0, 0.5083], ["N", 0.1667, 0.3333, 0.5083], ["N", 0.3333, 0.6667, 0.5083], ["N", 0.3333, 0.1667, 0.5083], ["N", 0.5, 0.5, 0.5083], ["N", 0.6667, 0.8333, 0.5083], ["N", 0.5, 0.0, 0.5083], ["N", 0.6667, 0.3333, 0.5083], ["N", 0.8333, 0.6667, 0.5083], ["N", 0.8333, 0.1667, 0.5083], ["Ga", 0.0, 0.5, 0.4682], ["Ga", 0.1667, 0.8333, 0.4682], ["Ga", 0.0, 0.0, 0.4682], ["Ga", 0.1667, 0.3333, 0.4682], ["Ga", 0.3333, 0.6667, 0.4682], ["Ga", 0.3333, 0.1667, 0.4682], ["Ga", 0.5, 0.5, 0.4682], ["Ga", 0.6667, 0.8333, 0.4682], ["Ga", 0.5, 0.0, 0.4682], ["Ga", 0.6667, 0.3333, 0.4682], ["Ga", 0.8333, 0.6667, 0.4682], ["Ga", 0.8333, 0.1667, 0.4682], ["N", 0.1667, 0.6667, 0.4551], ["N", 0.3333, 1.0, 0.4551], ["N", 0.1667, 0.1667, 0.4551], ["N", 0.3333, 0.5, 0.4551], ["N", 0.5, 0.8333, 0.4551], ["N", 0.5, 0.3333, 0.4551], ["N", 0.6667, 0.6667, 0.4551], ["N", 0.8333, 1.0, 0.4551], ["N", 0.6667, 0.1667, 0.4551], ["N", 0.8333, 0.5, 0.4551], ["N", 0.0, 0.8333, 0.4551], ["N", 1.0, 0.3333, 0.4551], ["Ga", 0.1667, 0.6667, 0.415], ["Ga", 0.3333, 1.0, 0.415], ["Ga", 0.1667, 0.1667, 0.415], ["Ga", 0.3333, 0.5, 0.415], ["Ga", 0.5, 0.8333, 0.415], ["Ga", 0.5, 0.3333, 0.415], ["Ga", 0.6667, 0.6667, 0.415], ["Ga", 0.8333, 1.0, 0.415], ["Ga", 0.6667, 0.1667, 0.415], ["Ga", 0.8333, 0.5, 0.415], ["Ga", 0.0, 0.8333, 0.415], ["Ga", 1.0, 0.3333, 0.415], ["N", 0.0, 0.5, 0.4019], ["N", 0.1667, 0.8333, 0.4019], ["N", 0.0, 0.0, 0.4019], ["N", 0.1667, 0.3333, 0.4019], ["N", 0.3333, 0.6667, 0.4019], ["N", 0.3333, 0.1667, 0.4019], ["N", 0.5, 0.5, 0.4019], ["N", 0.6667, 0.8333, 0.4019], ["N", 0.5, 0.0, 0.4019], ["N", 0.6667, 0.3333, 0.4019], ["N", 0.8333, 0.6667, 0.4019], ["N", 0.8333, 0.1667, 0.4019], ["Ga", 0.0, 0.5, 0.3618], ["Ga", 0.1667, 0.8333, 0.3618], ["Ga", 0.0, 0.0, 0.3618], ["Ga", 0.1667, 0.3333, 0.3618], ["Ga", 0.3333, 0.6667, 0.3618], ["Ga", 0.3333, 0.1667, 0.3618], ["Ga", 0.5, 0.5, 0.3618], ["Ga", 0.6667, 0.8333, 0.3618], ["Ga", 0.5, 0.0, 0.3618], ["Ga", 0.6667, 0.3333, 0.3618], ["Ga", 0.8333, 0.6667, 0.3618], ["Ga", 0.8333, 0.1667, 0.3618], ["N", 0.1667, 0.6667, 0.3487], ["N", 0.3333, 1.0, 0.3487], ["N", 0.1667, 0.1667, 0.3487], ["N", 0.3333, 0.5, 0.3487], ["N", 0.5, 0.8333, 0.3487], ["N", 0.5, 0.3333, 0.3487], ["N", 0.6667, 0.6667, 0.3487], ["N", 0.8333, 1.0, 0.3487], ["N", 0.6667, 0.1667, 0.3487], ["N", 0.8333, 0.5, 0.3487], ["N", 0.0, 0.8333, 0.3487], ["N", 1.0, 0.3333, 0.3487], ["H", 0.3333, 1.0, 0.3278], ["H", 0.1667, 0.1667, 0.3278], ["H", 0.3333, 0.5, 0.3278], ["H", 0.5, 0.8333, 0.3278], ["H", 0.6667, 0.6667, 0.3278], ["H", 0.6667, 0.1667, 0.3278], ["H", 0.8333, 0.5, 0.3278], ["H", 0.0, 0.8333, 0.3278], ["H", 1.0, 0.3333, 0.3278], ["Ga", 0.9953, 0.4944, 0.9993], ["Ga", 0.1599, 0.8244, 0.9961], ["Ga", 0.0003, 0.9954, 0.9974], ["Ga", 0.1645, 0.3343, 0.0002], ["Ga", 0.3351, 0.6654, 0.9995], ["Ga", 0.3288, 0.1601, 0.0077], ["Ga", 0.4984, 0.4975, 0.0008], ["Ga", 0.6693, 0.8294, 0.0006], ["Ga", 0.5, 0.9942, 0.9984], ["Ga", 0.6614, 0.3229, 0.9998], ["Ga", 0.8303, 0.6597, 0.9993], ["Ga", 0.8349, 0.1632, 0.0005], ["N", 0.1652, 0.6628, 0.012], ["N", 0.3291, 0.9916, 0.0117], ["N", 0.1645, 0.1659, 0.0134], ["N", 0.3326, 0.4983, 0.0135], ["N", 0.5008, 0.8302, 0.0132], ["N", 0.4975, 0.3283, 0.0135], ["N", 0.666, 0.6612, 0.0137], ["N", 0.8354, 0.9969, 0.0133], ["N", 0.6646, 0.1605, 0.0132], ["N", 0.8273, 0.4919, 0.0127], ["N", 0.9981, 0.8273, 0.0124], ["N", 0.9985, 0.3314, 0.0138], ["Ga", 0.1664, 0.6663, 0.0522], ["Ga", 0.3326, 0.9957, 0.0532], ["Ga", 0.1638, 0.1664, 0.0538], ["Ga", 0.3332, 0.5003, 0.0532], ["Ga", 0.5004, 0.8327, 0.0529], ["Ga", 0.5018, 0.3347, 0.0541], ["Ga", 0.6675, 0.6667, 0.0533], ["Ga", 0.8338, 0.9996, 0.0529], ["Ga", 0.6666, 0.1657, 0.0529], ["Ga", 0.8331, 0.4995, 0.0528], ["Ga", 0.0001, 0.8327, 0.0522], ["Ga", 0.9995, 0.3335, 0.0533], ["N", 0.0, 0.5, 0.0663], ["N", 0.1667, 0.8333, 0.0663], ["N", 0.0, 0.0, 0.0663], ["N", 0.1667, 0.3333, 0.0663], ["N", 0.3333, 0.6667, 0.0663], ["N", 0.3333, 0.1667, 0.0663], ["N", 0.5, 0.5, 0.0663], ["N", 0.6667, 0.8333, 0.0663], ["N", 0.5, 0.0, 0.0663], ["N", 0.6667, 0.3333, 0.0663], ["N", 0.8333, 0.6667, 0.0663], ["N", 0.8333, 0.1667, 0.0663], ["Ga", 0.0, 0.5, 0.1064], ["Ga", 0.1667, 0.8333, 0.1064], ["Ga", 0.0, 0.0, 0.1064], ["Ga", 0.1667, 0.3333, 0.1064], ["Ga", 0.3333, 0.6667, 0.1064], ["Ga", 0.3333, 0.1667, 0.1064], ["Ga", 0.5, 0.5, 0.1064], ["Ga", 0.6667, 0.8333, 0.1064], ["Ga", 0.5, 0.0, 0.1064], ["Ga", 0.6667, 0.3333, 0.1064], ["Ga", 0.8333, 0.6667, 0.1064], ["Ga", 0.8333, 0.1667, 0.1064], ["N", 0.1667, 0.6667, 0.1195], ["N", 0.3333, 1.0, 0.1195], ["N", 0.1667, 0.1667, 0.1195], ["N", 0.3333, 0.5, 0.1195], ["N", 0.5, 0.8333, 0.1195], ["N", 0.5, 0.3333, 0.1195], ["N", 0.6667, 0.6667, 0.1195], ["N", 0.8333, 1.0, 0.1195], ["N", 0.6667, 0.1667, 0.1195], ["N", 0.8333, 0.5, 0.1195], ["N", 0.0, 0.8333, 0.1195], ["N", 1.0, 0.3333, 0.1195], ["Ga", 0.1667, 0.6667, 0.1596], ["Ga", 0.3333, 1.0, 0.1596], ["Ga", 0.1667, 0.1667, 0.1596], ["Ga", 0.3333, 0.5, 0.1596], ["Ga", 0.5, 0.8333, 0.1596], ["Ga", 0.5, 0.3333, 0.1596], ["Ga", 0.6667, 0.6667, 0.1596], ["Ga", 0.8333, 1.0, 0.1596], ["Ga", 0.6667, 0.1667, 0.1596], ["Ga", 0.8333, 0.5, 0.1596], ["Ga", 0.0, 0.8333, 0.1596], ["Ga", 1.0, 0.3333, 0.1596], ["N", 0.0, 0.5, 0.1727], ["N", 0.1667, 0.8333, 0.1727], ["N", 0.0, 0.0, 0.1727], ["N", 0.1667, 0.3333, 0.1727], ["N", 0.3333, 0.6667, 0.1727], ["N", 0.3333, 0.1667, 0.1727], ["N", 0.5, 0.5, 0.1727], ["N", 0.6667, 0.8333, 0.1727], ["N", 0.5, 0.0, 0.1727], ["N", 0.6667, 0.3333, 0.1727], ["N", 0.8333, 0.6667, 0.1727], ["N", 0.8333, 0.1667, 0.1727], ["Ga", 0.0, 0.5, 0.2127], ["Ga", 0.1667, 0.8333, 0.2127], ["Ga", 0.0, 0.0, 0.2127], ["Ga", 0.1667, 0.3333, 0.2127], ["Ga", 0.3333, 0.6667, 0.2127], ["Ga", 0.3333, 0.1667, 0.2127], ["Ga", 0.5, 0.5, 0.2127], ["Ga", 0.6667, 0.8333, 0.2127], ["Ga", 0.5, 0.0, 0.2127], ["Ga", 0.6667, 0.3333, 0.2127], ["Ga", 0.8333, 0.6667, 0.2127], ["Ga", 0.8333, 0.1667, 0.2127], ["N", 0.1667, 0.6667, 0.2258], ["N", 0.3333, 1.0, 0.2258], ["N", 0.1667, 0.1667, 0.2258], ["N", 0.3333, 0.5, 0.2258], ["N", 0.5, 0.8333, 0.2258], ["N", 0.5, 0.3333, 0.2258], ["N", 0.6667, 0.6667, 0.2258], ["N", 0.8333, 1.0, 0.2258], ["N", 0.6667, 0.1667, 0.2258], ["N", 0.8333, 0.5, 0.2258], ["N", 0.0, 0.8333, 0.2258], ["N", 1.0, 0.3333, 0.2258], ["H", 0.3333, 1.0, 0.2467], ["H", 0.1667, 0.1667, 0.2467], ["H", 0.3333, 0.5, 0.2467], ["H", 0.5, 0.8333, 0.2467], ["H", 0.6667, 0.6667, 0.2467], ["H", 0.6667, 0.1667, 0.2467], ["H", 0.8333, 0.5, 0.2467], ["H", 0.0, 0.8333, 0.2467], ["H", 1.0, 0.3333, 0.2467], ["Mg", 0.9812, 0.2349, 0.7405], ["Mg", 0.486, 0.3183, 0.6264], ["O", 0.3262, 0.3103, 0.9222], ["O", 0.8636, 0.8072, 0.9101], ["O", 0.4577, 0.0521, 0.7602], ["O", 0.9822, 0.4864, 0.9614], ["Mg", 0.6505, 0.8108, 0.8919], ["N", 0.9578, 0.8139, 0.7074], ["O", 0.8955, 0.5526, 0.8663], ["Mg", 0.8758, 0.4915, 0.7867], ["O", 0.5083, 0.6453, 0.9156], ["N", 0.656, 0.458, 0.9115], ["O", 0.7868, 0.0884, 0.7531], ["Mg", 0.9808, 0.8185, 0.9458], ["Mg", 0.7961, 0.6317, 0.8896], ["O", 0.457, 0.8481, 0.6605], ["Mg", 0.4696, 0.6052, 0.8429], ["Mg", 0.0471, 0.5315, 0.6831], ["N", 0.1206, 0.1157, 0.8632], ["N", 0.6462, 0.4868, 0.7024], ["Mg", 0.5228, 0.5102, 0.6712], ["Mg", 0.9987, 0.8302, 0.7929], ["O", 0.1537, 0.8534, 0.8203], ["Mg", 0.8026, 0.4631, 0.9442], ["N", 0.0129, 0.001, 0.9598], ["O", 0.6775, 0.821, 0.9628], ["O", 0.5833, 0.6957, 0.8084], ["O", 0.1446, 0.3768, 0.7622], ["Mg", 0.0059, 0.359, 0.6264], ["Mg", 0.5894, 0.1935, 0.8283], ["Mg", 0.1453, 0.0059, 0.7329], ["N", 0.6696, 0.8521, 0.6177], ["O", 0.3703, 0.5575, 0.7111], ["Mg", 0.3476, 0.0266, 0.6264], ["Mg", 0.2045, 0.3044, 0.8393], ["O", 0.1297, 0.0238, 0.6628], ["Mg", 0.8491, 0.9432, 0.7562], ["Mg", 0.0084, 0.657, 0.8329], ["O", 0.1383, 0.7958, 0.9588], ["O", 0.0375, 0.3582, 0.7065], ["Mg", 0.1458, 0.1817, 0.9436], ["Mg", 0.336, 0.4965, 0.9435], ["Mg", 0.25, 0.2686, 0.7587], ["Mg", 0.4122, 0.5905, 0.7852], ["O", 0.2026, 0.5386, 0.6607], ["O", 0.1582, 0.3309, 0.6134], ["Mg", 0.3162, 0.1723, 0.6818], ["O", 0.3437, 0.6684, 0.9613], ["O", 0.9994, 0.1665, 0.9132], ["O", 0.3094, 0.9827, 0.7043], ["Mg", 0.2075, 0.7428, 0.7888], ["N", 0.3224, 0.2277, 0.7237], ["Mg", 0.6812, 0.6837, 0.6267], ["O", 0.0126, 0.5208, 0.6103], ["Mg", 0.8504, 0.6236, 0.6775], ["Mg", 0.4907, 0.7263, 0.7359], ["Mg", 0.6037, 0.9649, 0.8522], ["O", 0.3177, 0.4691, 0.8152], ["Mg", 0.1671, 0.6755, 0.6301], ["O", 0.6882, 0.7053, 0.6688], ["Mg", 0.5053, 0.3451, 0.9411], ["Mg", 0.6717, 0.8944, 0.7971], ["O", 0.0431, 0.0951, 0.7501], ["O", 0.6384, 0.3006, 0.9617], ["N", 0.0127, 0.2468, 0.8212], ["Mg", 0.4617, 0.1543, 0.7277], ["Mg", 0.2185, 0.3992, 0.6885], ["N", 0.5015, 0.5062, 0.6194], ["O", 0.8331, 0.3175, 0.9151], ["Mg", 0.3417, 0.7062, 0.6879], ["N", 0.6753, 0.7583, 0.7483], ["Mg", 0.0424, 0.1271, 0.7921], ["Mg", 0.3412, 0.6178, 0.8901], ["O", 0.744, 0.3029, 0.7984], ["O", 0.9028, 0.5169, 0.7473], ["O", 0.32, 0.3439, 0.6633], ["Mg", 0.4961, 0.474, 0.8932], ["Mg", 0.712, 0.4963, 0.8382], ["Mg", 0.9882, 0.4715, 0.8906], ["O", 0.4862, 0.8687, 0.7142], ["Mg", 0.842, 0.0306, 0.6281], ["Mg", 0.3008, 0.03, 0.7822], ["Mg", 0.8427, 0.4966, 0.6269], ["O", 0.663, 0.6274, 0.8605], ["Mg", 0.4231, 0.3504, 0.8044], ["Mg", 0.1354, 0.8611, 0.6845], ["Mg", 0.6587, 0.6506, 0.9437], ["Mg", 0.1693, 0.1714, 0.631], ["N", 0.1609, 0.5181, 0.9117], ["N", 0.8123, 0.0407, 0.6794], ["Mg", 0.6462, 0.8607, 0.6646], ["Mg", 0.9974, 0.334, 0.9405], ["N", 0.8322, 0.1932, 0.6154], ["Mg", 0.1218, 0.4241, 0.8009], ["Mg", 0.6954, 0.3221, 0.889], ["Mg", 0.4814, 0.0155, 0.6826], ["Mg", 0.7539, 0.4001, 0.7239], ["O", 0.0003, 0.006, 0.6138], ["Mg", 0.9689, 0.9933, 0.8913], ["Mg", 0.1889, 0.2837, 0.8928], ["N", 0.4807, 0.1685, 0.6559], ["O", 0.1713, 0.6752, 0.7118], ["Mg", 0.6501, 0.1776, 0.6268], ["Mg", 0.3171, 0.4989, 0.6299], ["Mg", 0.6385, 0.317, 0.6783], ["O", 0.497, 0.0117, 0.6089], ["Mg", 0.1873, 0.5334, 0.737], ["Mg", 0.8358, 0.9992, 0.9457], ["Mg", 0.6754, 0.6301, 0.7792], ["O", 0.4862, 0.7661, 0.8659], ["Mg", 0.0236, 0.8464, 0.6291], ["O", 0.3221, 0.6654, 0.611], ["O", 0.1877, 0.851, 0.6121], ["Mg", 0.1969, 0.0401, 0.8351], ["N", 0.6126, 0.0215, 0.8126], ["O", 0.533, 0.3331, 0.8328], ["N", 0.8479, 0.4259, 0.6674], ["O", 0.046, 0.7124, 0.6579], ["O", 0.6661, 0.3488, 0.6108], ["N", 0.8323, 0.6331, 0.8076], ["O", 0.8419, 0.1675, 0.9628], ["O", 0.4741, 0.4601, 0.7689], ["N", 0.6537, 0.1955, 0.7089], ["Mg", 0.845, 0.2432, 0.6848], ["Mg", 0.4735, 0.437, 0.7278], ["Mg", 0.9392, 0.061, 0.8401], ["O", 0.3358, 0.4484, 0.8702], ["O", 0.5096, 0.9887, 0.9615], ["O", 0.8197, 0.6422, 0.961], ["Mg", 0.5223, 0.8332, 0.9452], ["N", 0.1521, 0.8559, 0.7612], ["Mg", 0.4843, 0.8399, 0.6214], ["O", 0.6795, 0.9774, 0.9183], ["N", 0.2472, 0.1649, 0.7986], ["Mg", 0.6728, 0.1459, 0.9457], ["Mg", 0.8056, 0.1345, 0.8932], ["Mg", 0.6805, 0.028, 0.7188], ["O", 0.3317, 0.6897, 0.7634], ["Mg", 0.766, 0.7603, 0.829], ["O", 0.4971, 0.4905, 0.9633], ["O", 0.7946, 0.9617, 0.8673], ["Mg", 0.6494, 0.1244, 0.7759], ["Mg", 0.022, 0.7049, 0.7344], ["O", 0.8481, 0.6757, 0.6146], ["Mg", 0.1639, 0.6408, 0.9457], ["Mg", 0.7395, 0.7059, 0.7139], ["Mg", 0.8232, 0.2218, 0.8248], ["O", 0.1634, 0.3452, 0.9626], ["N", 0.7043, 0.1873, 0.8622], ["Mg", 0.3281, 0.8678, 0.7368], ["N", 0.8818, 0.9305, 0.8021], ["O", 0.0679, 0.5666, 0.8047], ["Mg", 0.9505, 0.9717, 0.6848], ["O", 0.3177, 0.1684, 0.6096]]}, "structure_after_r2scan": {"lattice_angstrom": [[9.567, 5.524, 0.0], [-9.567, 5.524, 0.0], [0.0, 0.0, 48.833]], "sites_fractional": [["Ga", 0.0045, 0.5062, 0.5723], ["Ga", 0.1736, 0.8401, 0.5737], ["Ga", 0.0006, 0.0046, 0.5751], ["Ga", 0.1668, 0.3348, 0.5744], ["Ga", 0.3329, 0.6667, 0.573], ["Ga", 0.3325, 0.1715, 0.5722], ["Ga", 0.5021, 0.5047, 0.5791], ["Ga", 0.6722, 0.841, 0.5785], ["Ga", 0.503, 0.0064, 0.5715], ["Ga", 0.667, 0.3387, 0.573], ["Ga", 0.8374, 0.6712, 0.5752], ["Ga", 0.8338, 0.1749, 0.5773], ["N", 0.17, 0.6732, 0.5604], ["N", 0.3352, 0.0057, 0.5601], ["N", 0.1644, 0.1689, 0.5609], ["N", 0.3355, 0.5005, 0.562], ["N", 0.5033, 0.8358, 0.5619], ["N", 0.5005, 0.34, 0.5615], ["N", 0.6697, 0.6718, 0.5634], ["N", 0.8348, 0.0061, 0.5626], ["N", 0.6702, 0.1736, 0.5606], ["N", 0.8361, 0.5057, 0.5613], ["N", 0.0036, 0.8381, 0.5623], ["N", 0.0023, 0.3375, 0.5613], ["Ga", 0.1674, 0.6677, 0.5208], ["Ga", 0.3334, 0.0006, 0.5206], ["Ga", 0.1656, 0.1668, 0.5211], ["Ga", 0.3343, 0.4994, 0.5219], ["Ga", 0.5015, 0.8333, 0.5217], ["Ga", 0.5003, 0.3354, 0.5216], ["Ga", 0.6663, 0.6673, 0.5228], ["Ga", 0.8327, 0.0006, 0.5225], ["Ga", 0.6683, 0.168, 0.5211], ["Ga", 0.8335, 0.5011, 0.5212], ["Ga", 0.0, 0.834, 0.5218], ["Ga", 0.9998, 0.3327, 0.5216], ["N", 0.0, 0.5, 0.5083], ["N", 0.1667, 0.8333, 0.5083], ["N", 0.0, 0.0, 0.5083], ["N", 0.1667, 0.3333, 0.5083], ["N", 0.3333, 0.6667, 0.5083], ["N", 0.3333, 0.1667, 0.5083], ["N", 0.5, 0.5, 0.5083], ["N", 0.6667, 0.8333, 0.5083], ["N", 0.5, 0.0, 0.5083], ["N", 0.6667, 0.3333, 0.5083], ["N", 0.8333, 0.6667, 0.5083], ["N", 0.8333, 0.1667, 0.5083], ["Ga", 0.0, 0.5, 0.4682], ["Ga", 0.1667, 0.8333, 0.4682], ["Ga", 0.0, 0.0, 0.4682], ["Ga", 0.1667, 0.3333, 0.4682], ["Ga", 0.3333, 0.6667, 0.4682], ["Ga", 0.3333, 0.1667, 0.4682], ["Ga", 0.5, 0.5, 0.4682], ["Ga", 0.6667, 0.8333, 0.4682], ["Ga", 0.5, 0.0, 0.4682], ["Ga", 0.6667, 0.3333, 0.4682], ["Ga", 0.8333, 0.6667, 0.4682], ["Ga", 0.8333, 0.1667, 0.4682], ["N", 0.1667, 0.6667, 0.4551], ["N", 0.3333, 1.0, 0.4551], ["N", 0.1667, 0.1667, 0.4551], ["N", 0.3333, 0.5, 0.4551], ["N", 0.5, 0.8333, 0.4551], ["N", 0.5, 0.3333, 0.4551], ["N", 0.6667, 0.6667, 0.4551], ["N", 0.8333, 1.0, 0.4551], ["N", 0.6667, 0.1667, 0.4551], ["N", 0.8333, 0.5, 0.4551], ["N", 0.0, 0.8333, 0.4551], ["N", 1.0, 0.3333, 0.4551], ["Ga", 0.1667, 0.6667, 0.415], ["Ga", 0.3333, 1.0, 0.415], ["Ga", 0.1667, 0.1667, 0.415], ["Ga", 0.3333, 0.5, 0.415], ["Ga", 0.5, 0.8333, 0.415], ["Ga", 0.5, 0.3333, 0.415], ["Ga", 0.6667, 0.6667, 0.415], ["Ga", 0.8333, 1.0, 0.415], ["Ga", 0.6667, 0.1667, 0.415], ["Ga", 0.8333, 0.5, 0.415], ["Ga", 0.0, 0.8333, 0.415], ["Ga", 1.0, 0.3333, 0.415], ["N", 0.0, 0.5, 0.4019], ["N", 0.1667, 0.8333, 0.4019], ["N", 0.0, 0.0, 0.4019], ["N", 0.1667, 0.3333, 0.4019], ["N", 0.3333, 0.6667, 0.4019], ["N", 0.3333, 0.1667, 0.4019], ["N", 0.5, 0.5, 0.4019], ["N", 0.6667, 0.8333, 0.4019], ["N", 0.5, 0.0, 0.4019], ["N", 0.6667, 0.3333, 0.4019], ["N", 0.8333, 0.6667, 0.4019], ["N", 0.8333, 0.1667, 0.4019], ["Ga", 0.0, 0.5, 0.3618], ["Ga", 0.1667, 0.8333, 0.3618], ["Ga", 0.0, 0.0, 0.3618], ["Ga", 0.1667, 0.3333, 0.3618], ["Ga", 0.3333, 0.6667, 0.3618], ["Ga", 0.3333, 0.1667, 0.3618], ["Ga", 0.5, 0.5, 0.3618], ["Ga", 0.6667, 0.8333, 0.3618], ["Ga", 0.5, 0.0, 0.3618], ["Ga", 0.6667, 0.3333, 0.3618], ["Ga", 0.8333, 0.6667, 0.3618], ["Ga", 0.8333, 0.1667, 0.3618], ["N", 0.1667, 0.6667, 0.3487], ["N", 0.3333, 1.0, 0.3487], ["N", 0.1667, 0.1667, 0.3487], ["N", 0.3333, 0.5, 0.3487], ["N", 0.5, 0.8333, 0.3487], ["N", 0.5, 0.3333, 0.3487], ["N", 0.6667, 0.6667, 0.3487], ["N", 0.8333, 1.0, 0.3487], ["N", 0.6667, 0.1667, 0.3487], ["N", 0.8333, 0.5, 0.3487], ["N", 0.0, 0.8333, 0.3487], ["N", 1.0, 0.3333, 0.3487], ["H", 0.3333, 1.0, 0.3278], ["H", 0.1667, 0.1667, 0.3278], ["H", 0.3333, 0.5, 0.3278], ["H", 0.5, 0.8333, 0.3278], ["H", 0.6667, 0.6667, 0.3278], ["H", 0.6667, 0.1667, 0.3278], ["H", 0.8333, 0.5, 0.3278], ["H", 0.0, 0.8333, 0.3278], ["H", 1.0, 0.3333, 0.3278], ["Ga", 0.995, 0.4942, 0.9993], ["Ga", 0.1599, 0.8242, 0.9964], ["Ga", 0.9999, 0.9949, 0.9975], ["Ga", 0.1644, 0.3348, 0.0003], ["Ga", 0.3351, 0.6654, 0.9996], ["Ga", 0.3291, 0.1604, 0.0075], ["Ga", 0.4987, 0.4977, 0.0008], ["Ga", 0.6691, 0.8292, 0.0006], ["Ga", 0.5, 0.9944, 0.9987], ["Ga", 0.6615, 0.3229, 0.9998], ["Ga", 0.8301, 0.6593, 0.9994], ["Ga", 0.8347, 0.1635, 0.0005], ["N", 0.1651, 0.6623, 0.012], ["N", 0.3292, 0.9918, 0.0118], ["N", 0.1646, 0.1661, 0.0133], ["N", 0.333, 0.4984, 0.0134], ["N", 0.5009, 0.8299, 0.0132], ["N", 0.4981, 0.3287, 0.0134], ["N", 0.6663, 0.6614, 0.0136], ["N", 0.8349, 0.997, 0.0133], ["N", 0.6648, 0.1607, 0.0133], ["N", 0.8275, 0.4919, 0.0128], ["N", 0.9981, 0.8269, 0.0124], ["N", 0.9984, 0.3315, 0.0137], ["Ga", 0.1663, 0.6661, 0.0522], ["Ga", 0.3326, 0.9958, 0.0531], ["Ga", 0.1638, 0.1665, 0.0537], ["Ga", 0.3331, 0.5004, 0.0531], ["Ga", 0.5004, 0.8327, 0.0529], ["Ga", 0.5018, 0.3348, 0.0539], ["Ga", 0.6676, 0.6668, 0.0532], ["Ga", 0.8337, 0.9996, 0.0528], ["Ga", 0.6667, 0.1658, 0.0529], ["Ga", 0.8331, 0.4995, 0.0527], ["Ga", 0.9999, 0.8325, 0.0522], ["Ga", 0.9995, 0.3335, 0.0532], ["N", 0.0, 0.5, 0.0663], ["N", 0.1667, 0.8333, 0.0663], ["N", 0.0, 0.0, 0.0663], ["N", 0.1667, 0.3333, 0.0663], ["N", 0.3333, 0.6667, 0.0663], ["N", 0.3333, 0.1667, 0.0663], ["N", 0.5, 0.5, 0.0663], ["N", 0.6667, 0.8333, 0.0663], ["N", 0.5, 0.0, 0.0663], ["N", 0.6667, 0.3333, 0.0663], ["N", 0.8333, 0.6667, 0.0663], ["N", 0.8333, 0.1667, 0.0663], ["Ga", 0.0, 0.5, 0.1064], ["Ga", 0.1667, 0.8333, 0.1064], ["Ga", 0.0, 0.0, 0.1064], ["Ga", 0.1667, 0.3333, 0.1064], ["Ga", 0.3333, 0.6667, 0.1064], ["Ga", 0.3333, 0.1667, 0.1064], ["Ga", 0.5, 0.5, 0.1064], ["Ga", 0.6667, 0.8333, 0.1064], ["Ga", 0.5, 0.0, 0.1064], ["Ga", 0.6667, 0.3333, 0.1064], ["Ga", 0.8333, 0.6667, 0.1064], ["Ga", 0.8333, 0.1667, 0.1064], ["N", 0.1667, 0.6667, 0.1195], ["N", 0.3333, 1.0, 0.1195], ["N", 0.1667, 0.1667, 0.1195], ["N", 0.3333, 0.5, 0.1195], ["N", 0.5, 0.8333, 0.1195], ["N", 0.5, 0.3333, 0.1195], ["N", 0.6667, 0.6667, 0.1195], ["N", 0.8333, 1.0, 0.1195], ["N", 0.6667, 0.1667, 0.1195], ["N", 0.8333, 0.5, 0.1195], ["N", 0.0, 0.8333, 0.1195], ["N", 1.0, 0.3333, 0.1195], ["Ga", 0.1667, 0.6667, 0.1596], ["Ga", 0.3333, 1.0, 0.1596], ["Ga", 0.1667, 0.1667, 0.1596], ["Ga", 0.3333, 0.5, 0.1596], ["Ga", 0.5, 0.8333, 0.1596], ["Ga", 0.5, 0.3333, 0.1596], ["Ga", 0.6667, 0.6667, 0.1596], ["Ga", 0.8333, 1.0, 0.1596], ["Ga", 0.6667, 0.1667, 0.1596], ["Ga", 0.8333, 0.5, 0.1596], ["Ga", 0.0, 0.8333, 0.1596], ["Ga", 1.0, 0.3333, 0.1596], ["N", 0.0, 0.5, 0.1727], ["N", 0.1667, 0.8333, 0.1727], ["N", 0.0, 0.0, 0.1727], ["N", 0.1667, 0.3333, 0.1727], ["N", 0.3333, 0.6667, 0.1727], ["N", 0.3333, 0.1667, 0.1727], ["N", 0.5, 0.5, 0.1727], ["N", 0.6667, 0.8333, 0.1727], ["N", 0.5, 0.0, 0.1727], ["N", 0.6667, 0.3333, 0.1727], ["N", 0.8333, 0.6667, 0.1727], ["N", 0.8333, 0.1667, 0.1727], ["Ga", 0.0, 0.5, 0.2127], ["Ga", 0.1667, 0.8333, 0.2127], ["Ga", 0.0, 0.0, 0.2127], ["Ga", 0.1667, 0.3333, 0.2127], ["Ga", 0.3333, 0.6667, 0.2127], ["Ga", 0.3333, 0.1667, 0.2127], ["Ga", 0.5, 0.5, 0.2127], ["Ga", 0.6667, 0.8333, 0.2127], ["Ga", 0.5, 0.0, 0.2127], ["Ga", 0.6667, 0.3333, 0.2127], ["Ga", 0.8333, 0.6667, 0.2127], ["Ga", 0.8333, 0.1667, 0.2127], ["N", 0.1667, 0.6667, 0.2258], ["N", 0.3333, 1.0, 0.2258], ["N", 0.1667, 0.1667, 0.2258], ["N", 0.3333, 0.5, 0.2258], ["N", 0.5, 0.8333, 0.2258], ["N", 0.5, 0.3333, 0.2258], ["N", 0.6667, 0.6667, 0.2258], ["N", 0.8333, 1.0, 0.2258], ["N", 0.6667, 0.1667, 0.2258], ["N", 0.8333, 0.5, 0.2258], ["N", 0.0, 0.8333, 0.2258], ["N", 1.0, 0.3333, 0.2258], ["H", 0.3333, 1.0, 0.2467], ["H", 0.1667, 0.1667, 0.2467], ["H", 0.3333, 0.5, 0.2467], ["H", 0.5, 0.8333, 0.2467], ["H", 0.6667, 0.6667, 0.2467], ["H", 0.6667, 0.1667, 0.2467], ["H", 0.8333, 0.5, 0.2467], ["H", 0.0, 0.8333, 0.2467], ["H", 1.0, 0.3333, 0.2467], ["Mg", 0.9804, 0.2246, 0.7399], ["Mg", 0.4869, 0.3198, 0.6277], ["O", 0.3259, 0.3077, 0.9227], ["O", 0.8602, 0.804, 0.9102], ["O", 0.4586, 0.0486, 0.7603], ["O", 0.9811, 0.4853, 0.9614], ["Mg", 0.6481, 0.8112, 0.8921], ["N", 0.9614, 0.8101, 0.7078], ["O", 0.8935, 0.5494, 0.8661], ["Mg", 0.8815, 0.4886, 0.7865], ["O", 0.5072, 0.6436, 0.9155], ["N", 0.6562, 0.4573, 0.9115], ["O", 0.7878, 0.0813, 0.7535], ["Mg", 0.9801, 0.8173, 0.9459], ["Mg", 0.7945, 0.6298, 0.8892], ["O", 0.4638, 0.8462, 0.6607], ["Mg", 0.4699, 0.6023, 0.8427], ["Mg", 0.0515, 0.5345, 0.6814], ["N", 0.1201, 0.1099, 0.8635], ["N", 0.6588, 0.4859, 0.705], ["Mg", 0.5197, 0.5152, 0.676], ["Mg", 0.0003, 0.8281, 0.7931], ["O", 0.1516, 0.8489, 0.8209], ["Mg", 0.8024, 0.4626, 0.944], ["N", 0.0113, 0.9997, 0.9599], ["O", 0.6766, 0.8202, 0.9629], ["O", 0.5821, 0.6923, 0.808], ["O", 0.1368, 0.3695, 0.7626], ["Mg", 0.0087, 0.357, 0.6262], ["Mg", 0.5875, 0.1899, 0.8276], ["Mg", 0.1498, 0.0036, 0.7327], ["N", 0.673, 0.8487, 0.6182], ["O", 0.4069, 0.56, 0.705], ["Mg", 0.3505, 0.0257, 0.6269], ["Mg", 0.202, 0.3006, 0.8397], ["O", 0.1308, 0.016, 0.6629], ["Mg", 0.851, 0.9379, 0.7566], ["Mg", 0.0089, 0.6538, 0.833], ["O", 0.1376, 0.7948, 0.959], ["O", 0.0402, 0.3563, 0.7068], ["Mg", 0.1442, 0.1817, 0.944], ["Mg", 0.3366, 0.4966, 0.9436], ["Mg", 0.249, 0.2669, 0.7583], ["Mg", 0.4076, 0.5872, 0.7851], ["O", 0.2065, 0.5354, 0.6607], ["O", 0.16, 0.329, 0.6133], ["Mg", 0.3184, 0.1667, 0.6818], ["O", 0.3434, 0.6678, 0.9615], ["O", 0.9999, 0.1656, 0.9133], ["O", 0.3127, 0.9796, 0.7046], ["Mg", 0.2103, 0.7433, 0.7895], ["N", 0.3267, 0.225, 0.7239], ["Mg", 0.6812, 0.6765, 0.6268], ["O", 0.0147, 0.5191, 0.6103], ["Mg", 0.85, 0.6205, 0.6777], ["Mg", 0.4874, 0.7134, 0.7348], ["Mg", 0.6001, 0.9614, 0.8517], ["O", 0.316, 0.4653, 0.8154], ["Mg", 0.1698, 0.675, 0.6295], ["O", 0.6972, 0.6995, 0.669], ["Mg", 0.5063, 0.3456, 0.9413], ["Mg", 0.6707, 0.891, 0.7962], ["O", 0.0446, 0.0895, 0.7499], ["O", 0.6383, 0.2998, 0.9617], ["N", 0.0105, 0.2421, 0.8218], ["Mg", 0.4662, 0.1501, 0.7277], ["Mg", 0.2238, 0.3993, 0.6888], ["N", 0.5009, 0.5044, 0.6185], ["O", 0.8328, 0.3165, 0.9148], ["Mg", 0.3469, 0.702, 0.6876], ["N", 0.6757, 0.7556, 0.7485], ["Mg", 0.0419, 0.125, 0.7922], ["Mg", 0.339, 0.6139, 0.89], ["O", 0.7463, 0.3005, 0.7976], ["O", 0.9362, 0.51, 0.7469], ["O", 0.3184, 0.335, 0.6629], ["Mg", 0.4965, 0.4726, 0.8931], ["Mg", 0.7126, 0.4917, 0.8375], ["Mg", 0.9879, 0.4703, 0.8904], ["O", 0.4868, 0.8621, 0.7146], ["Mg", 0.8461, 0.029, 0.6276], ["Mg", 0.3027, 0.0306, 0.7815], ["Mg", 0.8443, 0.4936, 0.6269], ["O", 0.6625, 0.6233, 0.8597], ["Mg", 0.4193, 0.3476, 0.8045], ["Mg", 0.1394, 0.8558, 0.6847], ["Mg", 0.6597, 0.6509, 0.9435], ["Mg", 0.1742, 0.1717, 0.6315], ["N", 0.16, 0.5221, 0.9119], ["N", 0.8146, 0.0345, 0.6803], ["Mg", 0.6523, 0.8557, 0.6641], ["Mg", 0.9967, 0.3337, 0.9404], ["N", 0.8325, 0.1915, 0.6158], ["Mg", 0.1196, 0.4193, 0.8014], ["Mg", 0.6947, 0.3212, 0.8888], ["Mg", 0.4852, 0.0114, 0.6829], ["Mg", 0.7721, 0.3976, 0.7241], ["O", 0.0047, 0.0057, 0.6139], ["Mg", 0.9657, 0.9908, 0.8917], ["Mg", 0.191, 0.274, 0.8926], ["N", 0.4845, 0.1668, 0.6567], ["O", 0.1736, 0.6734, 0.711], ["Mg", 0.6505, 0.177, 0.6272], ["Mg", 0.3196, 0.4966, 0.6298], ["Mg", 0.6418, 0.3148, 0.6795], ["O", 0.4989, 0.0102, 0.6092], ["Mg", 0.1335, 0.5205, 0.7401], ["Mg", 0.8349, 0.9992, 0.9458], ["Mg", 0.6718, 0.6253, 0.7789], ["O", 0.4845, 0.7627, 0.8656], ["Mg", 0.0265, 0.8453, 0.6294], ["O", 0.3242, 0.6643, 0.611], ["O", 0.1901, 0.8507, 0.6122], ["Mg", 0.1969, 0.0364, 0.835], ["N", 0.612, 0.018, 0.812], ["O", 0.5329, 0.3306, 0.832], ["N", 0.8492, 0.4222, 0.6675], ["O", 0.0502, 0.7076, 0.6581], ["O", 0.6663, 0.3476, 0.6111], ["N", 0.8319, 0.628, 0.8064], ["O", 0.8413, 0.1674, 0.9628], ["O", 0.4706, 0.4578, 0.769], ["N", 0.6597, 0.1914, 0.7097], ["Mg", 0.8477, 0.2389, 0.6848], ["Mg", 0.4827, 0.4299, 0.7289], ["Mg", 0.9384, 0.0549, 0.8402], ["O", 0.3342, 0.4441, 0.8705], ["O", 0.5113, 0.9883, 0.9618], ["O", 0.8191, 0.6411, 0.9612], ["Mg", 0.5214, 0.8323, 0.9453], ["N", 0.154, 0.8535, 0.7615], ["Mg", 0.4878, 0.8384, 0.6214], ["O", 0.6779, 0.9767, 0.9185], ["N", 0.2453, 0.161, 0.7985], ["Mg", 0.6726, 0.145, 0.9453], ["Mg", 0.8025, 0.1321, 0.8926], ["Mg", 0.6828, 0.0192, 0.7189], ["O", 0.3244, 0.6809, 0.7625], ["Mg", 0.7648, 0.7544, 0.828], ["O", 0.4976, 0.4909, 0.9633], ["O", 0.7935, 0.9627, 0.8678], ["Mg", 0.6507, 0.1211, 0.7753], ["Mg", 0.0264, 0.7063, 0.7343], ["O", 0.8512, 0.6738, 0.6147], ["Mg", 0.1631, 0.6406, 0.9457], ["Mg", 0.7439, 0.7038, 0.7146], ["Mg", 0.8196, 0.2152, 0.8248], ["O", 0.163, 0.3461, 0.9627], ["N", 0.6994, 0.1841, 0.862], ["Mg", 0.3311, 0.8615, 0.737], ["N", 0.8822, 0.9273, 0.8023], ["O", 0.071, 0.5651, 0.805], ["Mg", 0.9536, 0.9666, 0.685], ["O", 0.3216, 0.1677, 0.61]]}, "definitions": "The barrier for holes is the channel's valence edge less the insulator's, and that for electrons is the insulator's conduction edge less the channel's. By our own rule, the glass's valence edge passes over one filled level for every 20 anions, which in oxides usually puts it 0.2 to 0.7 eV under the highest, and with nitrogen can put it further. Its conduction edge passes over up to as many empty levels that are spread over fewer than ten atoms.", "run_times": ["r²SCAN and HSE06 on the channel's crystal (4 atoms): 11 s on 16 vCPUs (Intel Xeon).", "melt, quench and vibrations of the glass with PET-MAD, 6 runs (140 atoms): 3,152 to 3,461 s each on 4 vCPUs (AMD EPYC).", "r²SCAN relaxation of the glass in the DFT code, 6 runs (140 atoms): 93 to 361 s each on 16 vCPUs (AMD EPYC).", "levels of the glass in the DFT code, once with HSE06 and twice with dielectric-dependent PBE0, 6 runs (140 atoms): 344 to 725 s each on 16 vCPUs (AMD EPYC, Intel Xeon).", "melt and quench of the insulator on the channel with PET-MAD, 10 runs (322 atoms): 1,513 to 9,881 s each on 16 vCPUs (AMD EPYC).", "r²SCAN relaxation of the stack in the DFT code, 10 runs (412 atoms): 320 to 718 s each on 16 vCPUs (AMD EPYC, Intel Xeon)."]}